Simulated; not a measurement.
{"formula": "BaAgSF", "space_group": "P4/nmm", "property": "effective masses", "method": {"name": "r²SCAN without spin–orbit coupling or phonons, as the bare bands' conductivity masses, averaged over each edge's carriers at 300 K", "program": "The DFT code and BoltzTraP2 26.3.1", "known_error": "In our tests against HSE06 with spin–orbit coupling, r²SCAN's mean masses were 8% off for the electrons of 12 semiconductors and 13% off for the holes of nine, which were mostly too light."}, "notes": ["A carrier's mass is the harmonic mean over directions.", "The distance to the next band is the least at one k-point, among the states within 0.1 eV of the edge.", "Spin–orbit coupling splits a degenerate valence top, and can make the holes' density-of-states mass lighter.", "Values are capped at 50 mₑ. A heavier mass is only rough, and the interpolation's noise can make it far too light.", "The remaining notes are on the crystal's structure and ground state.", "r²SCAN puts Cu's and Ag's filled d levels too high, so such a compound's gap is typically 0.6 to 1.1 eV too narrow, and can close."], "values": {"electron_mass_mₑ": 0.44, "electron_masses_by_direction_mₑ": {"in the ab plane": 0.41, "along c": 0.55}, "electron_density_of_states_mass_mₑ": 0.43, "effective_density_of_conduction_states_at_300_K_per_cm3": 7.1e+18, "conduction_bottom_at": "Γ", "distance_to_the_next_conduction_band_eV": 1.26, "hole_mass_mₑ": 1.2, "hole_masses_by_direction_mₑ": {"in the ab plane": 0.8, "along c": "over 50"}, "hole_density_of_states_mass_mₑ": 3.5, "effective_density_of_valence_states_at_300_K_per_cm3": 1.6e+20, "valence_top_at": "Γ", "distance_to_the_next_valence_band_eV": 0.0}, "structure": {"origin_choice": 2, "cell": {"a": 4.245, "c": 9.367}, "sites": [["Ag", "2a", 0.75, 0.25, 0], ["Ba", "2c", 0.25, 0.25, 0.3339], ["S", "2c", 0.25, 0.25, 0.8238], ["F", "2b", 0.75, 0.25, 0.5]], "relaxed_in": "r²SCAN", "starting_structure": "a calculated one from the Materials Project"}, "ground_state": {"method": "r²SCAN", "program": "dft", "energy_above_hull_meV_per_atom": 0, "magnetic_order": "none"}, "notes_on_the_results": {"notes": ["Holes, whose edge lies at Γ: 0.80 mₑ in the ab plane and 73 along c, with a harmonic mean of 1.19. Their density-of-states mass, with all bands and valleys, is 3.48 mₑ. Two bands meet at the edge."]}, "run_times": {"this_property": ["r²SCAN single point with band energies, 3 runs (8 atoms, 64 k-points): from 5 s (bands at 1 k-point) to 9 s (bands at 40 k-points) on 4 vCPUs, summing to 20 s.", "r²SCAN single point with band energies, 4 runs (8 atoms, 64 k-points): from 6 s (bands at 182 k-points) to 10 s (bands at 320 k-points) on 16 vCPUs (AMD EPYC), summing to 30 s.", "BoltzTraP2, band interpolation and Boltzmann transport (8 atoms, 3 bands, 464 irreducible k-points): 10 s on 4 vCPUs (Intel Xeon).", "Together these used 10 vCPU-minutes."]}}